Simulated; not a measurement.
{"formula": "Rb2Hg3S4", "space_group": "Ibam", "property": "point defect", "of": {"defect": "interstitial H"}, "method": {"name": "r²SCAN+rVV10 supercell at one k-point, searched from several starting structures in PBEsol, corrected for its size, and set against HSE06's band edges", "program": "VASP 6.6.1, with our DFT code for the band edges and the permittivity, and pydefect 0.10.1 for the correction"}, "notes": ["Charges from +1 to −1 were calculated, in a supercell of 54 atoms whose images lie 11.3 Å apart. There, at one mean-value k-point, away from Γ, VASP relaxed ten defect structures with PBEsol, and then, with r²SCAN+rVV10, the best at each charge that the defect held. A relaxation stops, often at its first step in the second functional, once it is predicted to gain under 4 meV more in the first or 8 meV in the second, and that gain is counted. One that runs out of steps may have up to 50 meV left. The size correction (after Kumagai and Oba) uses a static permittivity of 9 to 28 by axis.", "Only its likeliest places were calculated, so a lower one may have been missed. Only the nearest neighbours are listed, so longer bonds may be left out. HSE06 often makes so wide a gap too narrow, by a few tenths of an eV or, in the widest, by over 2 eV, so levels may lie further from one edge or both than is given, and one just inside the true gap may be missed. The edges' error also passes into the formation energies of charged states, and of those with a shallow or localised carrier.", "The remaining notes are on the crystal's structure and ground state.", "The gap in r²SCAN+rVV10 is typically 20 to 30% too narrow, by our tests."], "caution": "Some of these results are doubtful; see the notes after them.", "structure": {"cell": {"a": 6.2, "b": 11.28, "c": 14.029}, "sites": [["Rb", "8j", 0.2379, 0.3797, 0], ["Hg", "4a", 0, 0, 0.25], ["Hg", "8g", 0, 0.3435, 0.25], ["S", "16k", 0.2256, 0.1316, 0.1354]], "relaxed_in": "r²SCAN+rVV10", "starting_structure": "a calculated one from the Open Quantum Materials Database"}, "values": {"host_band_gap_eV": 2.73, "stable_charges": [1, -1], "further_charges_may_be_stable": true, "transition_levels": [{"charges": "+1/-1", "above_valence_band_eV": 2.2, "below_conduction_band_eV": 0.53}], "formation_energy_with_fermi_level_at_valence_band_top_eV": {"+1": -0.45, "-1": 3.94}, "formation_energy_with_fermi_level_in_mid_gap_eV": 0.91, "growth_for_these_energies": {"favours_the_defect": "most", "chemical_potentials_from_elements_at_0_K_eV": {"H": -0.71}, "in_equilibrium_with": ["H₂ gas at 1000 K and 1 bar"]}}, "ground_state": {"method": "r²SCAN+rVV10", "program": "our DFT code", "energy_above_hull_meV_per_atom": 0, "magnetic_order": "none"}, "notes_on_the_results": {"notes": ["Aligned by the mean electrostatic potential, HSE06's valence-band top lies 0.39 eV below r²SCAN+rVV10's, and its conduction-band bottom 0.24 eV above r²SCAN+rVV10's, whose gap is 2.11 eV with the supercell's settings. These values leave out spin–orbit coupling, which hardly changes the ground state's gap. Unless it is said below, a deep level stays put while those edges move, so its depth changes by that edge's shift.", "The level (+1/−1) takes more than one electron at once, but there the charge 0 lies 0.02 eV higher with its electron self-trapped (and its self-interaction taken out), so near that a negative U isn't shown.", "At a charge of +1, it has 1 S at 1.38 Å. At a charge of −1, it has 1 S at 1.36 Å, and one Hg atom has moved 1.2 Å away from it.", "The following capture's numbers are only for information, and aren't settled, since one of its two states is never stable. At a charge of 0 the defect can capture a hole from the valence-band top, which frees 2.22 eV. The atoms then move, by 7.2 amu^½ Å in mass-weighted distance, and give 1.19 eV to phonons, so the emission peaks at 1.03 eV. Of that relaxation, 0.26 eV is the correction for the cell's size, mostly for the ions' polarisation beyond it. The motion and its forces are only those within the cell. By the forces that set off that motion, the phonons' mean energy is 28 meV, and so the Huang–Rhys factor is 43. That makes the band 0.43 eV wide at half its height in the cold, and 0.61 eV at 300 K. The two states' parabolas cross 0.22 eV up, which is the classical barrier to capture without light. Any error in HSE06's gap passes into these energies. This capture is at the level (+1/0), 2.22 eV above the valence-band top and 0.51 eV below the conduction-band bottom. That isn't among the levels above, since the state at a charge of 0 misses being stable by 0.02 eV where it comes nearest. In that state the electron traps itself. 40% of its orbital is on one Hg, with 43% in all on three S nearby. The Hg's 4 bonds to S, of 2.42 to 2.83 Å, lengthen by between 0.20 and 0.37 Å. The Hg moves 0.27 Å relative to those neighbours.", "In r²SCAN+rVV10 the lowest state at a charge of −1 came from the proton's own structure, and lies 0.12 eV below the best from the other starting structures. From +1 to that state the H stays bonded to S, and one Hg–S bond lengthens from 2.72 to 3.39 Å.", "H is bonded at −1 as it is at +1, so it isn't a hydride there, and the two electrons are on the host.", "With the Fermi level at the valence-band top, the formation energy is 1.77 eV at a charge of 0. By these runs that charge is never stable.", "H₂ is taken as no richer than at 1000 K and 1 bar, and all else is at 0 K. Steam and hydrogen's other gaseous compounds are counted only as solids at 0 K, so in a crystal that hydrogen reduces easily the true formation energy is higher. With the Fermi level less than 0.45 eV above the valence-band top its energy is below zero, so it would form until it had pushed the Fermi level back."], "on_the_method": {"known_error": "This sort of defect wasn't checked systematically, but donors' levels deeper than 0.1 eV were 0.4 eV from measured ones on average, and anion vacancies' 0.6 eV; formation energies were 0.5 eV off for Schottky and Frenkel pairs, nearly all in halides, and a like calculation of neutral oxygen vacancies was 0.8 eV off."}}, "run_times": {"this_property": ["Our DFT code, r²SCAN single point, 2 runs (18 atoms): 13 s (24 k-points) and 29 s (80 k-points) on 4 vCPUs (Intel Xeon).", "Our DFT code, r²SCAN single point with band energies, 2 runs (18 atoms, 24 k-points): 11 s (bands at 33 k-points) and 16 s (bands at 59 k-points) on 16 vCPUs (Intel Xeon).", "Our DFT code, r²SCAN single point with band energies (18 atoms, 45 k-points, bands at 4 k-points): 19 s on 4 vCPUs (Intel Xeon).", "Our DFT code, HSE06 single point with band energies (18 atoms, 24 k-points, bands at 2 k-points): 3.3 min on 16 vCPUs (Intel Xeon).", "Our DFT code, r²SCAN DFPT Γ-point phonons, permittivity and Born charges with their ground state (18 atoms, 45 k-points, further k-points of its own for the field's response): 2.4 min on 16 vCPUs (Intel Xeon).", "pydefect, finite-size charge corrections, 17 runs: 2 to 3 s each on 4 vCPUs (AMD EPYC), summing to 42 s.", "Its runs, timed or not, include those on the perfect crystal, and any on an element, but not those behind its hull of competing phases."]}}